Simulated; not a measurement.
{"formula": "La2PdAu3As4", "space_group": "P-4m2", "property": "plasma frequency and Fermi velocity", "method": {"name": "r²SCAN", "program": "The DFT code and BoltzTraP2 26.3.1", "known_error": "In our tests on 28 metals, its plasma frequencies missed the measured ones by 13% in the median and were mostly too high, most of all in the magnets Fe and FeSn, at 1.7 and 2.6 times the measured."}, "notes": ["BoltzTraP2 interpolated the bands from 1560 irreducible k-points. The sums over the Fermi surface are at 300 K, without spin–orbit coupling. The plasma frequency is Drude's, unscreened. All electrons are taken to have one mean free path λ, which isn't calculated. Correlations that make electrons heavier are left out."], "structure": {"cell": {"a": 4.564, "c": 10.239}, "sites": [["La", "2g", 0, 0.5, 0.2437], ["Pd", "1a", 0, 0, 0], ["Au", "1b", 0.5, 0.5, 0], ["Au", "2g", 0, 0.5, 0.6296], ["As", "1c", 0.5, 0.5, 0.5], ["As", "1d", 0, 0, 0.5], ["As", "2g", 0, 0.5, 0.8732]], "relaxed_in": "r²SCAN", "starting_structure": "a calculated one from the Alexandria database"}, "values": {"plasma_frequency_eV": 3.48, "rms_fermi_velocity_1e5_m_per_s": 5.78, "resistivity_times_mean_free_path_1e-16_ohm_m2": 26.8, "lowest_plasma_frequency_eV": 1.75, "highest_plasma_frequency_eV": 4.07, "resistivity_times_mean_free_path_along_best_axis_1e-16_ohm_m2": 20.5, "resistivity_times_mean_free_path_along_worst_axis_1e-16_ohm_m2": 69.4}, "ground_state": {"method": "r²SCAN", "program": "dft", "energy_above_hull_meV_per_atom": 125, "magnetic_order": "none"}, "notes_on_the_results": {"notes": ["The plasma frequency is 4.07 eV in the ab plane and 1.75 along c, with a root mean square of 3.48. On their own k-mesh, these sums have 0.29 states per eV and atom at the Fermi level.", "The resistivity times λ is 20.5 × 10⁻¹⁶ Ω m² in the ab plane and 69.4 along c, with a harmonic mean of 26.8."]}, "run_times": {"this_property": ["r²SCAN single point with band energies (10 atoms, 216 k-points, bands at 50 k-points): 35 s on 4 vCPUs (Intel Xeon).", "r²SCAN single point with band energies, 9 runs (10 atoms, 216 k-points): from 17 s (bands at 105 k-points) to 1.7 min (bands at 605 k-points) on 16 vCPUs (Intel Xeon), summing to 9.2 min.", "BoltzTraP2, band interpolation and Boltzmann transport, 5 runs (10 atoms): from 6 s (7 bands, 105 irreducible k-points) to 25 s (7 bands, 1,560 irreducible k-points) on 4 vCPUs (AMD EPYC), summing to 52 s.", "Together these used 2.5 vCPU-hours."]}}